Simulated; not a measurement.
{"formula": "LaNi2AsN", "space_group": "Cmcm", "property": "surface energy and work function", "of": {"face": "(1 0 0)", "termination": "LaNi2AsN, with LaNi2AsN at 1.85 Å beneath it as cut"}, "method": {"name": "r²SCAN on a slab", "program": "dft", "known_error": "In our r²SCAN tests, work functions were 0.2 eV too low on average and up to 0.7 (37 faces of 16 crystals), and five elements' mean surface energies within 21% of measurement; compounds' are untested."}, "notes": ["The slab has no spin, so any moment that Ni would take up at the face is left out.", "The surface stress is rough: in our test on one face of a metal, it went from 0.8 to 1.9 N/m with the mesh and the thickness.", "The cut breaks 20.3 La–Ni (3.17 to 3.29 Å), 10.2 La–N (2.57 Å), 10.2 Ni–As (2.41 Å), 5.1 La–As (3.20 Å), 5.1 La–La (3.70 Å) and 5.1 Ni–Ni (2.72 Å) bonds per nm², for the two new faces together.", "The slab is bare and stoichiometric. A learned potential (PET-OMat) chose its cut and starting positions, from which r²SCAN relaxed it. A reconstruction may have been missed, and no other thickness was tried."], "structure": {"cell": {"a": 3.702, "b": 11.374, "c": 6.919}, "sites": [["La", "4c", 0, 0.4616, 0.25], ["Ni", "8f", 0, 0.1689, 0.0533], ["As", "4c", 0, 0.7319, 0.25], ["N", "4a", 0, 0, 0]], "relaxed_in": "r²SCAN", "starting_structure": "a calculated one from the Materials Project", "slab": {"atoms": 60, "thickness_A": 11.1, "surface_cell": {"a": 6.92, "b": 11.37, "gamma": 90.0}}}, "values": {"surface_energy_J_per_m2": 1.4, "work_function_eV": 3.83, "tensile_surface_stress_averaged_over_directions_N_per_m": 0.9, "outer_atoms_move_out_from_slab_middle_A": {"Ni": -0.22, "As": 0.18, "La": -0.13, "N": -0.15}}, "ground_state": {"method": "r²SCAN", "program": "dft", "energy_above_hull_meV_per_atom": 0, "magnetic_order": "none"}, "run_times": {"this_property": ["The learned potential PET-OMat, first guess at the structure, which DFT may not use (10 atoms): 9 s on 4 vCPUs (Intel Xeon).", "The learned potential PET-OMat, screening and relaxations of candidate slabs, 3 runs (at most 112 atoms): from 25 s (1 face) to 3.1 min (15 faces) on 16 vCPUs (AMD EPYC), summing to 4.5 min.", "r²SCAN relaxation in a fixed cell, 3 runs (cell with vacuum): from 48 s (30 atoms, 60 k-points, 5 steps) to 1.9 min (50 atoms, 28 k-points, 6 steps) on 16 vCPUs (AMD EPYC), summing to 3.9 min.", "r²SCAN single point, 6 runs: from 25 s (10 atoms, 1,440 k-points) to 2.8 min (50 atoms, 60 k-points, cell with vacuum) on 16 vCPUs (AMD EPYC), summing to 6.8 min.", "Together these used 4.0 vCPU-hours.", "These runs were for 3 cuts of its faces together."]}}